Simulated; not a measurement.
{"formula": "Ba2BiIrO6", "space_group": "P-1", "property": "quasiparticle band gap", "method": {"name": "G₀W₀ from HSE06, without phonons or spin–orbit coupling", "program": "VASP 6.6.1", "known_error": "We have no test on such magnets, and in our tests on 15 magnetic insulators of 3d metals, G₀W₀ from HSE06 was within 0.45 eV of the measured gap, mostly an optical one, in five of divalent manganese, and 0.8 to 1.8 eV too wide in the others, but in one more, which r²SCAN leaves nearly without a gap, it was 1.1 eV too narrow."}, "notes": ["Whether the gap is direct is judged in the zone of the magnetic cell, which is twice as large as the crystal's primitive cell and folds its bands.", "VASP gives the quasiparticle levels, in the ground state's magnetic order, and our own scripts extrapolate them in k-points and basis and interpolate them between k-points.", "The remaining notes are on the crystal's structure and ground state.", "The crystal's structure is within 0.1 Å of space group R-3.", "The magnetic orders were compared without spin–orbit coupling, which is strong on Ir, and can change which is lowest.", "r²SCAN can choose the wrong magnetic order, or give one to a crystal that really has none."], "caution": "Some of these results are doubtful; see the notes after them.", "structure": {"cell": {"a": 5.953, "b": 5.959, "c": 5.962, "alpha": 60.95, "beta": 60.95, "gamma": 60.96}, "sites": [["Ba", "2i", 0.2514, 0.2514, 0.2515], ["Bi", "1a", 0, 0, 0], ["Ir", "1h", 0.5, 0.5, 0.5], ["O", "2i", 0.2287, 0.3105, 0.7301], ["O", "2i", 0.265, 0.7761, 0.687], ["O", "2i", 0.3132, 0.7272, 0.2241]], "relaxed_in": "r²SCAN", "starting_structure": "a calculated one from the Materials Project"}, "values": {"band_gap_eV": 1.35, "gap_type": "indirect, but nearly direct", "least_direct_gap_eV": 1.5, "numerical_error_eV": 0.2, "band_gap_with_spin_orbit_eV": null, "band_gap_in_HSE06_eV": 1.23, "quasiparticle_weight_at_valence_top": 0.74, "quasiparticle_weight_at_conduction_bottom": 0.75}, "ground_state": {"method": "r²SCAN", "program": "our DFT code", "energy_above_hull_meV_per_atom": 20, "band_gap_eV": 0.12, "band_gap_with_spin_orbit_eV": 0.13, "magnetic_order": "antiferromagnetic"}, "notes_on_the_results": {"notes": ["By their charge within the atoms' spheres, at the nearest k-points that were calculated, the states at the top are 49% Ir d and 33% O p, and those at the bottom 56% Ir d and 20% O p. In these runs HSE06's own gap is 1.23 eV, and these two states lie 1.28 eV apart in it. The electrons' permittivity ε∞, in the RPA on HSE06's orbitals, is 6.2 on the finest mesh, and 7.1 on the one before. The quasiparticles' weights Z are 0.74 at the top and 0.75 at the bottom.", "Convergence: meshes of 4, 8 and 12 k-points, with the screening and the empty bands cut off at 100 eV, put the two edge states 1.23 eV apart. Extrapolating the mesh changes that by +0.07 eV, and extrapolating the basis by +0.05 eV. These steps are numerical, and only their sum is G₀W₀'s gap. The basis's effect was found by G₀W₀ from r²SCAN+U on a coarse mesh, in the chemical cell with parallel spins, with cutoffs of up to 360 eV, and carried to these states by a fit on their orbitals. The gap's numerical error is about ±0.20 eV, mostly from the basis.", "With spin–orbit coupling and the spins along c, the gap is 1.25 eV. The shifts are those of like states in self-consistent r²SCAN+U, at the edges' k-points and others near them in energy. That run has a U of 4 eV, starts from the collinear filling of the d orbitals, and tries no other. These values with the coupling are unsure, since on Bi and Ir the coupling may be strong enough to reorder a shell or to bring another level to the gap, which such shifts would miss.", "Spin–orbit coupling on Ir could move the gap by tenths of an eV or more, either way. Spin–orbit coupling on Bi can narrow the gap by tenths of an eV or more where its p or d states form a band edge, above all a degenerate one.", "HSE06 can hold up moments and open a false gap in a compound of a 4d or 5d metal that is really a metal, as many ruthenates and molybdates are."]}, "run_times": {"this_property": ["Our DFT code, r²SCAN single point with band energies (20 atoms, 288 k-points, bands at 6 k-points, spin-polarised): 1.8 min on 16 vCPUs (Intel Xeon).", "Our DFT code, HSE06 single point with band energies (20 atoms, 24 k-points, bands at 11 k-points, spin-polarised): 3.0 min on 16 vCPUs (Intel Xeon Platinum 8259CL)."]}}